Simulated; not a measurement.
{"formula": "Ca2Ni4Ge3P", "space_group": "P4mm", "property": "electric field gradients and quadrupole couplings", "method": {"name": "r²SCAN", "program": "our DFT code", "known_error": "In our tests on 74 crystals, 83 quadrupole couplings of various elements lay typically 10% from the measured ones, and within 25% four times in five, though small ones can be far off."}, "notes": ["The gradients are for atoms at rest. Vzz is the tensor's principal value of largest size. A coupling is the size of eQVzz/h, for the isotope's tabulated quadrupole moment Q (Stone, IAEA, INDC(NDS)-0833, 2021). A site's number counts its element's sites in the structure's order."], "caution": "Some of these results are doubtful; see the notes after them.", "structure": {"cell": {"a": 4.003, "c": 9.852}, "sites": [["Ca", "1a", 0, 0, 0], ["Ca", "1b", 0.5, 0.5, 0.4926], ["Ni", "2c", 0.5, 0, 0.2351], ["Ni", "2c", 0.5, 0, 0.7493], ["Ge", "1a", 0, 0, 0.3615], ["Ge", "1a", 0, 0, 0.6268], ["Ge", "1b", 0.5, 0.5, 0.8716], ["P", "1b", 0.5, 0.5, 0.1295]], "relaxed_in": "r²SCAN", "starting_structure": "a calculated one, made by putting other elements into a structure from the Materials Project or the Crystallography Open Database and relaxing it with the learned potential PET-OMat"}, "values": {"sites": {"Ca1": {"Vzz_1e21_V_per_m2": -0.92, "asymmetry": 0.0, "Vzz_axis": "along c", "isotope": "43Ca", "quadrupole_coupling_size_MHz": 0.911, "highest_NQR_line_MHz": 0.195}, "Ca2": {"Vzz_1e21_V_per_m2": -0.41, "asymmetry": 0.0, "Vzz_axis": "along c", "isotope": "43Ca", "quadrupole_coupling_size_MHz": 0.405, "highest_NQR_line_MHz": 0.087}, "Ni1": {"Vzz_1e21_V_per_m2": -1.14, "asymmetry": 0.64, "isotope": "61Ni", "quadrupole_coupling_size_MHz": 4.46, "highest_NQR_line_MHz": 2.38}, "Ni2": {"Vzz_1e21_V_per_m2": -0.17, "asymmetry": 0.67, "isotope": "61Ni", "quadrupole_coupling_size_MHz": 0.663, "highest_NQR_line_MHz": 0.356}, "Ge1": {"Vzz_1e21_V_per_m2": 6.03, "asymmetry": 0.0, "isotope": "73Ge", "quadrupole_coupling_size_MHz": 28.6, "highest_NQR_line_MHz": 4.76}, "Ge2": {"Vzz_1e21_V_per_m2": 7.7, "asymmetry": 0.0, "isotope": "73Ge", "quadrupole_coupling_size_MHz": 36.5, "highest_NQR_line_MHz": 6.08}, "Ge3": {"Vzz_1e21_V_per_m2": 10.3, "asymmetry": 0.0, "isotope": "73Ge", "quadrupole_coupling_size_MHz": 48.6, "highest_NQR_line_MHz": 8.11}, "P": {"Vzz_1e21_V_per_m2": 5.14, "asymmetry": 0.0}}}, "ground_state": {"method": "r²SCAN", "program": "our DFT code", "energy_above_hull_meV_per_atom": 1, "magnetic_order": "none"}, "notes_on_the_results": {"notes": ["The gradient at Ni1 and Ni2 is less sure than the known error says. In our repeats of gradients over 0.3 × 10²¹ V/m² that passed our other checks, our DFT code's and VASP's sizes differed by over a quarter at 17 of 48 sites of Ni and 12 of 44 of Ir, against 4% of all others.", "At Ni1, Ni2, Ge1, Ge2, Ge3 and P, a coarser mesh of k-points may change the gradient by up to a quarter, or by 0.04 × 10²¹ V/m² where it is small."]}, "run_times": {"this_property": ["Our DFT code, r²SCAN single point with electric field gradients (10 atoms, 2,400 k-points): 36 s on 16 vCPUs (AMD EPYC).", "Our DFT code, r²SCAN single point with electric field gradients (10 atoms, 1,152 k-points): 84 s on 4 vCPUs (AMD EPYC).", "Together these used 15 vCPU-minutes."]}}